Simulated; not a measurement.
{"formula": "Co4BP3", "space_group": "Pm", "property": "plasma frequency and Fermi velocity", "method": {"name": "r²SCAN", "program": "The DFT code and BoltzTraP2 26.3.1", "known_error": "In our tests on 28 metals, its plasma frequencies missed the measured ones by 13% in the median and were mostly too high, most of all in the magnets Fe and FeSn, at 1.7 and 2.6 times the measured."}, "notes": ["BoltzTraP2 interpolated the bands from 645 irreducible k-points. The sums over the Fermi surface are at 300 K, without spin–orbit coupling. The plasma frequency is Drude's, unscreened. All electrons are taken to have one mean free path λ, which isn't calculated. Correlations that make electrons heavier are left out.", "The remaining notes are on the crystal's structure and ground state.", "r²SCAN puts the magnetic metals Cr, Fe and Co too low in energy beside many of their compounds, so one that has been made can seem unstable, most of all where that element is among its competing phases."], "structure": {"cell": {"a": 4.873, "b": 3.117, "c": 5.492, "beta": 90.39}, "sites": [["Co", "1a", 0, 0, 0], ["Co", "1a", 0.4953, 0, 0.8911], ["Co", "1b", -0.0019, 0.5, 0.3919], ["Co", "1b", 0.4908, 0.5, 0.4853], ["B", "1a", 0.3042, 0, 0.264], ["P", "1a", 0.8027, 0, 0.61], ["P", "1b", 0.1823, 0.5, 0.77], ["P", "1b", 0.6631, 0.5, 0.1251]], "relaxed_in": "r²SCAN", "starting_structure": "a calculated one from the Open Quantum Materials Database"}, "values": {"plasma_frequency_eV": 3.6, "rms_fermi_velocity_1e5_m_per_s": 5.38, "resistivity_times_mean_free_path_1e-16_ohm_m2": 20.8, "lowest_plasma_frequency_eV": 2.62, "highest_plasma_frequency_eV": 4.7, "resistivity_times_mean_free_path_along_best_axis_1e-16_ohm_m2": 11.9, "resistivity_times_mean_free_path_along_worst_axis_1e-16_ohm_m2": 40.5}, "ground_state": {"method": "r²SCAN", "program": "dft", "energy_above_hull_meV_per_atom": 75, "magnetic_order": "none"}, "notes_on_the_results": {"notes": ["The plasma frequency is 4.70 eV along b, 3.13 at 2° from the normal to the ab plane and 2.62 at 2° from a, with a root mean square of 3.60. On their own k-mesh, these sums have 0.18 states per eV and atom at the Fermi level.", "The resistivity times λ is 11.9 × 10⁻¹⁶ Ω m² along b, 28.0 at 5° from the normal to the ab plane and 40.5 at 5° from a, with a harmonic mean of 20.8."]}, "run_times": {"this_property": ["r²SCAN single point with band energies, 3 runs (8 atoms, 512 k-points): from 13 s (bands at 645 k-points) to 31 s (bands at 237 k-points) on 16 vCPUs, summing to 57 s.", "BoltzTraP2, band interpolation and Boltzmann transport, 2 runs (8 atoms, 3 bands): 5 s (237 irreducible k-points) and 5 s (645 irreducible k-points) on 4 vCPUs (AMD EPYC).", "Together these used 16 vCPU-minutes."]}}